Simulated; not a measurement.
{"material": "amorphous Hf₀.₇Y₀.₃O₁.₈₅ on 4H-SiC", "family": "amorphous insulators on GaN and silicon carbide", "design": {"channel": "4H-SiC", "host": "Hf", "guest": "Y", "share": 0.3, "nitrogen": 0}, "what": "one cell of amorphous Hf₀.₇Y₀.₃O₁.₈₅", "formula": "Hf24Y10O63", "method": "Quenched from the melt with the learned potential PET-MAD, which also gave the vibrations, and relaxed with its cell in r²SCAN (our DFT code). The gap with vibrations is from one snapshot, so its difference from the gap at rest is noisy. A gap is at Γ. It passes over one filled level for every 20 anions, and up to as many empty ones that are spread over fewer than ten atoms. The optical permittivity is from r²SCAN in VASP.", "check_against_measurements": {"summary": "Barriers for holes were compared with 18 photoemission values from three groups, mostly of simple oxides on GaN. A change of insulator within one group's values was 0.63 eV off, against 1.03 eV for predicting no change, but among the metal oxides alone it was hardly better than predicting no change. Barriers for electrons failed the same check (1.6 eV off, no better than no change), and oxynitrides, the interface's own dipole and the other properties are unchecked.", "properties": {"barrier for holes": {"bar": "missed, with an error in a change of 0.63 eV, where 0.5 was allowed and predicting no change gives 1.03", "least_change_taken_as_resolved": "0.65 eV"}}, "failed": {"barrier for electrons": "an error in a change of 1.63 eV, against a bar of 0.50 and 1.60 for predicting no change"}}, "known_limit": "Against 12 measured cases on GaN and SiC, ten of this method's conduction edges were within about 0.8 eV, as often high as low. MgO's was about 3 eV too low, and that of an oxide of Al and Ti 1.5 eV too high. So a change in the barrier for electrons between insulators was no better than predicting none.", "caveats": ["By our own rule, a cell is partly crystallised if its cations' strongest Bragg peak is over half a perfect crystal's. Glassy ones have 0.15 to 0.4 of it, and some lie between.", "The hybrid's gaps of these glasses can miss those of real films by about 2 eV either way. Silica's is 9.9 eV against a measured 8.9 (Afanas'ev and Stesmans, 2000), and MgO's barriers on GaN are 2.3 eV for holes and 0.1 for electrons, against a measured 1.2 and 2.8 (Supardan and colleagues, 2019)."], "quench_ps": 13.8, "partly_crystallised": false, "density_g_cm3": 7.999, "optical_permittivity_zz": 4.078, "gap_ev": {"r2scan": 4.537, "hse06": 5.601, "dielectric_dependent_pbe0": 6.31, "dielectric_dependent_pbe0_with_vibrations": 6.045}, "cations": {"Hf": {"anions_around": 6.417, "median_bond_angstrom": 2.091}, "Y": {"anions_around": 7.1, "median_bond_angstrom": 2.37}}, "largest_force_left_ev_angstrom": 0.027, "structure_from_learned_potential": {"lattice_angstrom": [[10.88, 0.0, 0.0], [0.0, 10.88, 0.0], [0.0, 0.0, 10.88]], "sites_fractional": [["Hf", 0.9668, 0.9726, 0.7343], ["O", 0.3266, 0.7316, 0.8213], ["Hf", 0.1431, 0.9226, 0.1004], ["O", 0.2334, 0.0947, 0.139], ["O", 0.6175, 0.3942, 0.3929], ["O", 0.5664, 0.8668, 0.8089], ["Hf", 0.0744, 0.4452, 0.8234], ["Hf", 0.4248, 0.105, 0.5815], ["Hf", 0.2105, 0.1048, 0.8191], ["Hf", 0.1721, 0.2634, 0.5408], ["Hf", 0.655, 0.9229, 0.6566], ["Y", 0.3062, 0.6452, 0.6407], ["Y", 0.9723, 0.1928, 0.2688], ["O", 0.7202, 0.304, 0.5968], ["O", 0.762, 0.7557, 0.749], ["O", 0.58, 0.1159, 0.117], ["O", 0.2775, 0.1149, 0.4682], ["O", 0.247, 0.771, 0.0892], ["Hf", 0.946, 0.2195, 0.9646], ["O", 0.9488, 0.4081, 0.9717], ["O", 0.0032, 0.8068, 0.7827], ["O", 0.4094, 0.2658, 0.1756], ["O", 0.2508, 0.4827, 0.7818], ["O", 0.404, 0.4023, 0.9714], ["Y", 0.125, 0.9798, 0.4562], ["O", 0.5117, 0.1357, 0.3974], ["Hf", 0.2874, 0.7348, 0.2738], ["O", 0.4731, 0.3013, 0.5957], ["O", 0.0257, 0.0692, 0.8834], ["Y", 0.7334, 0.005, 0.0581], ["O", 0.9798, 0.9943, 0.3198], ["O", 0.1383, 0.2767, 0.89], ["O", 0.5767, 0.3076, 0.8395], ["O", 0.7045, 0.5335, 0.6695], ["O", 0.4696, 0.5139, 0.7207], ["Hf", 0.5177, 0.7684, 0.4521], ["O", 0.142, 0.6171, 0.2828], ["O", 0.2283, 0.9579, 0.9365], ["O", 0.2124, 0.9039, 0.2795], ["O", 0.4168, 0.62, 0.179], ["Hf", 0.846, 0.7506, 0.1962], ["O", 0.5276, 0.6531, 0.9551], ["O", 0.8928, 0.5865, 0.1276], ["O", 0.7484, 0.0557, 0.5063], ["Hf", 0.6715, 0.2092, 0.435], ["O", 0.9025, 0.7492, 0.3706], ["O", 0.7441, 0.1949, 0.9558], ["Hf", 0.7126, 0.2005, 0.7705], ["O", 0.323, 0.7576, 0.4608], ["O", 0.2331, 0.4477, 0.1231], ["Y", 0.7705, 0.4615, 0.2663], ["O", 0.7849, 0.2474, 0.302], ["O", 0.5839, 0.0985, 0.6857], ["O", 0.2848, 0.2301, 0.6903], ["O", 0.9062, 0.0995, 0.0987], ["O", 0.4844, 0.899, 0.0486], ["O", 0.6799, 0.6554, 0.2444], ["Hf", 0.8629, 0.4199, 0.6433], ["O", 0.0995, 0.5827, 0.9548], ["O", 0.477, 0.571, 0.45], ["O", 0.9516, 0.9031, 0.5582], ["O", 0.51, 0.7218, 0.6344], ["Hf", 0.5547, 0.2783, 0.0316], ["O", 0.8851, 0.2807, 0.7757], ["Hf", 0.563, 0.7405, 0.1176], ["Hf", 0.5994, 0.6684, 0.781], ["Y", 0.4519, 0.4433, 0.2695], ["O", 0.737, 0.7856, 0.0344], ["Hf", 0.0759, 0.5231, 0.425], ["Y", 0.3143, 0.5923, 0.9818], ["O", 0.7053, 0.8085, 0.5071], ["Hf", 0.3956, 0.8875, 0.8803], ["O", 0.0697, 0.2777, 0.1125], ["Hf", 0.0496, 0.4747, 0.12], ["O", 0.6178, 0.4071, 0.1396], ["Hf", 0.5677, 0.4562, 0.5667], ["O", 0.3608, 0.1865, 0.9199], ["O", 0.2197, 0.4068, 0.4386], ["Hf", 0.3971, 0.3501, 0.7887], ["O", 0.8891, 0.5166, 0.4877], ["O", 0.0539, 0.3833, 0.6324], ["O", 0.0428, 0.1801, 0.4542], ["O", 0.1148, 0.0579, 0.6608], ["O", 0.9789, 0.4181, 0.2859], ["O", 0.4722, 0.8312, 0.2791], ["Y", 0.9163, 0.6977, 0.9196], ["O", 0.7892, 0.0209, 0.7655], ["O", 0.1066, 0.6424, 0.5605], ["O", 0.931, 0.5531, 0.7581], ["Hf", 0.2593, 0.2681, 0.063], ["Y", 0.4246, 0.0496, 0.2263], ["Hf", 0.8314, 0.9256, 0.4052], ["O", 0.9812, 0.8288, 0.0806], ["O", 0.7447, 0.9135, 0.2416], ["O", 0.5019, 0.9371, 0.5361], ["O", 0.3534, 0.0036, 0.7353], ["Y", 0.9042, 0.7055, 0.5967]]}, "structure_after_r2scan": {"lattice_angstrom": [[10.846, 0.03, -0.079], [0.03, 10.991, 0.022], [-0.079, 0.022, 10.764]], "sites_fractional": [["Hf", 0.9709, 0.9683, 0.7396], ["O", 0.3221, 0.7308, 0.8185], ["Hf", 0.1412, 0.9241, 0.0959], ["O", 0.2366, 0.0931, 0.1363], ["O", 0.6117, 0.3939, 0.3909], ["O", 0.5679, 0.8643, 0.8073], ["Hf", 0.074, 0.443, 0.8225], ["Hf", 0.4263, 0.1037, 0.5815], ["Hf", 0.2139, 0.1047, 0.8207], ["Hf", 0.1765, 0.2664, 0.5372], ["Hf", 0.6585, 0.9248, 0.6598], ["Y", 0.3047, 0.6429, 0.6386], ["Y", 0.9693, 0.195, 0.2713], ["O", 0.7186, 0.3054, 0.596], ["O", 0.7639, 0.7539, 0.7498], ["O", 0.5864, 0.1141, 0.113], ["O", 0.2762, 0.1155, 0.4685], ["O", 0.2421, 0.7713, 0.0867], ["Hf", 0.9493, 0.2201, 0.9657], ["O", 0.9497, 0.4076, 0.9737], ["O", 0.0063, 0.8042, 0.7879], ["O", 0.415, 0.2626, 0.1759], ["O", 0.2494, 0.4814, 0.7807], ["O", 0.4051, 0.403, 0.9722], ["Y", 0.1228, 0.9821, 0.4584], ["O", 0.5124, 0.1311, 0.3966], ["Hf", 0.2827, 0.7363, 0.2732], ["O", 0.4697, 0.301, 0.5928], ["O", 0.0307, 0.0699, 0.8878], ["Y", 0.7382, 0.0024, 0.0518], ["O", 0.9732, 0.9997, 0.3248], ["O", 0.1397, 0.2767, 0.8912], ["O", 0.5782, 0.3066, 0.8378], ["O", 0.7028, 0.533, 0.668], ["O", 0.4698, 0.5126, 0.7223], ["Hf", 0.5153, 0.7697, 0.4545], ["O", 0.1409, 0.6143, 0.2831], ["O", 0.2333, 0.9573, 0.9349], ["O", 0.2014, 0.9008, 0.2781], ["O", 0.4149, 0.6233, 0.1765], ["Hf", 0.8478, 0.7504, 0.1961], ["O", 0.5241, 0.6567, 0.9542], ["O", 0.8965, 0.5879, 0.1288], ["O", 0.7471, 0.0587, 0.5061], ["Hf", 0.6686, 0.2115, 0.4328], ["O", 0.9031, 0.7535, 0.373], ["O", 0.7487, 0.1972, 0.9556], ["Hf", 0.7159, 0.202, 0.7694], ["O", 0.3197, 0.7605, 0.4619], ["O", 0.2387, 0.4448, 0.1301], ["Y", 0.7681, 0.4645, 0.2682], ["O", 0.7823, 0.2508, 0.3014], ["O", 0.5865, 0.0992, 0.6876], ["O", 0.2832, 0.2304, 0.6916], ["O", 0.9095, 0.0988, 0.0993], ["O", 0.4847, 0.8995, 0.048], ["O", 0.6817, 0.6565, 0.2456], ["Hf", 0.8606, 0.4224, 0.6405], ["O", 0.1008, 0.5777, 0.9565], ["O", 0.4733, 0.5728, 0.4478], ["O", 0.9475, 0.9045, 0.5622], ["O", 0.5072, 0.718, 0.6353], ["Hf", 0.5585, 0.2778, 0.0311], ["O", 0.889, 0.2835, 0.7746], ["Hf", 0.5626, 0.7415, 0.1185], ["Hf", 0.6003, 0.6668, 0.7809], ["Y", 0.4443, 0.445, 0.2643], ["O", 0.736, 0.7824, 0.0321], ["Hf", 0.074, 0.521, 0.4269], ["Y", 0.3132, 0.5926, 0.9807], ["O", 0.7033, 0.8109, 0.5081], ["Hf", 0.3962, 0.8832, 0.8773], ["O", 0.0725, 0.2779, 0.1166], ["Hf", 0.0528, 0.4732, 0.1235], ["O", 0.6175, 0.4091, 0.1376], ["Hf", 0.5632, 0.4553, 0.5657], ["O", 0.3641, 0.189, 0.9219], ["O", 0.223, 0.4088, 0.4355], ["Hf", 0.3966, 0.3508, 0.7897], ["O", 0.8843, 0.5191, 0.4839], ["O", 0.0535, 0.3862, 0.6249], ["O", 0.0427, 0.1823, 0.4584], ["O", 0.1188, 0.0481, 0.6645], ["O", 0.9777, 0.4167, 0.288], ["O", 0.4688, 0.8306, 0.279], ["Y", 0.9157, 0.6936, 0.9201], ["O", 0.7932, 0.0212, 0.7717], ["O", 0.1047, 0.6411, 0.5609], ["O", 0.9304, 0.5521, 0.7569], ["Hf", 0.2615, 0.2669, 0.0657], ["Y", 0.4311, 0.047, 0.2194], ["Hf", 0.8273, 0.9279, 0.4052], ["O", 0.978, 0.8316, 0.0786], ["O", 0.7425, 0.9123, 0.2378], ["O", 0.5013, 0.9359, 0.5401], ["O", 0.3579, 0.0057, 0.7373], ["Y", 0.9032, 0.7064, 0.5949]]}, "run_times": ["r²SCAN and HSE06 on the channel's crystal in our DFT code (8 atoms): 8 s on 16 vCPUs (Intel Xeon).", "melt, quench and vibrations of the glass with PET-MAD, 6 runs (97 atoms): 1,533 to 2,542 s each on 4 vCPUs (AMD EPYC).", "r²SCAN relaxation of the glass in our DFT code, 6 runs (97 atoms): 140 to 791 s each on 16 vCPUs (AMD EPYC, Intel Xeon).", "levels of the glass in our DFT code, once with HSE06 and twice with dielectric-dependent PBE0, 6 runs (97 atoms): 467 to 721 s each on 16 vCPUs (AMD EPYC, Intel Xeon).", "melt and quench of the insulator on the channel with PET-MAD, 10 runs (274 atoms): 787 to 1,891 s each on 16 vCPUs (AMD EPYC, Intel Xeon).", "r²SCAN relaxation of the stack in our DFT code, 10 runs (370 atoms): 219 to 894 s each on 16 vCPUs (AMD EPYC, Intel Xeon)."]}